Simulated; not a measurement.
{"formula": "Ca2GaGeP", "space_group": "P2_1/m", "property": "surface energy and work function", "of": {"face": "(1 0 0)", "termination": "CaP, with Ca at 0.39 Å beneath it as cut"}, "method": {"name": "r²SCAN+rVV10 on a slab", "program": "dft", "known_error": "In our r²SCAN tests, work functions were 0.2 eV too low on average and up to 0.7 (37 faces of 16 crystals), and five elements' mean surface energies within 21% of measurement; compounds' are untested."}, "notes": ["The surface stress is rough: in our test on one face of a metal, it went from 0.8 to 1.9 N/m with the mesh and the thickness.", "The cut breaks 5.6 Ca–Ge (3.26 Å) and 5.6 Ca–P (2.79 Å) bonds per nm², for the two new faces together.", "The slab is bare and stoichiometric. A learned potential (PET-OMat) chose its cut and starting positions, from which r²SCAN+rVV10 relaxed it. A reconstruction may have been missed, and no other thickness was tried."], "caution": "The crystal's structure or ground state is in some doubt; see the notes after the results.", "structure": {"cell": {"a": 7.187, "b": 4.098, "c": 8.721, "beta": 106.81}, "sites": [["Ca", "2e", 0.1724, 0.25, 0.3989], ["Ca", "2e", 0.229, 0.25, 0.969], ["Ga", "2e", 0.4988, 0.25, 0.7282], ["Ge", "2e", 0.6996, 0.25, 0.3042], ["P", "2e", 0.8285, 0.25, 0.8225]], "relaxed_in": "r²SCAN+rVV10", "starting_structure": "a calculated one from the Alexandria database", "slab": {"atoms": 20, "thickness_A": 13.8, "surface_cell": {"a": 4.1, "b": 8.72, "gamma": 90.0}}}, "values": {"surface_energy_J_per_m2": 0.54, "work_function_eV": 3.31, "tensile_surface_stress_averaged_over_directions_N_per_m": 1.0, "outer_atoms_move_out_from_slab_middle_A": {"P": 0.16, "Ca": -0.27}}, "ground_state": {"method": "r²SCAN+rVV10", "program": "dft", "energy_above_hull_meV_per_atom": 70, "magnetic_order": "none"}, "notes_on_the_results": {"notes": ["The slab has a gap of 0.10 eV, at whose middle the Fermi level is taken.", "The remaining notes are on the crystal's structure and ground state.", "In r²SCAN+rVV10, a gap as narrow as this crystal's is often half the real one, or less."]}, "run_times": {"this_property": ["The learned potential PET-OMat, first guess at the structure, which DFT may not use (10 atoms): 11 s on 4 vCPUs (AMD EPYC).", "The learned potential PET-OMat, screening and relaxations of candidate slabs, 3 runs (at most 128 atoms): from 30 s (1 face) to 2.8 min (15 faces) on 16 vCPUs, summing to 4.1 min.", "r²SCAN+rVV10 relaxation in a fixed cell, 3 runs (20 atoms, cell with vacuum, 5 steps): from 22 s (36 k-points) to 42 s (45 k-points) on 16 vCPUs, summing to 93 s.", "r²SCAN+rVV10 single point, 6 runs: from 16 s (20 atoms, 98 k-points, cell with vacuum) to 37 s (10 atoms, 980 k-points) on 16 vCPUs, summing to 2.2 min.", "r²SCAN+rVV10 single point with band energies, 3 runs (20 atoms, cell with vacuum): from 29 s (84 k-points, bands at 21 k-points) to 40 s (112 k-points, bands at 26 k-points) on 16 vCPUs (AMD EPYC), summing to 1.7 min.", "Together these used 2.5 vCPU-hours.", "These runs were for 3 cuts of its faces together."]}}